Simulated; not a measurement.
{"formula": "La6FeAg2", "space_group": "P2_1/c", "property": "plasma frequency and Fermi velocity", "method": {"name": "r²SCAN", "program": "The DFT code and BoltzTraP2 26.3.1", "known_error": "In our tests on 28 metals, its plasma frequencies missed the measured ones by 13% in the median and were mostly too high, most of all in the magnets Fe and FeSn, at 1.7 and 2.6 times the measured."}, "notes": ["BoltzTraP2 interpolated the bands from 2108 irreducible k-points. The sums over the Fermi surface are at 300 K, without spin–orbit coupling. The plasma frequency is Drude's, unscreened. All electrons are taken to have one mean free path λ, which isn't calculated. Correlations that make electrons heavier are left out.", "The remaining notes are on the crystal's structure and ground state.", "r²SCAN puts the magnetic metals Cr, Fe and Co too low in energy beside many of their compounds, so one that has been made can seem unstable, most of all where that element is among its competing phases."], "values": {"plasma_frequency_eV": 1.92, "rms_fermi_velocity_1e5_m_per_s": 2.07, "resistivity_times_mean_free_path_1e-16_ohm_m2": 29.8, "lowest_plasma_frequency_eV": 1.8, "highest_plasma_frequency_eV": 2.01, "resistivity_times_mean_free_path_along_best_axis_1e-16_ohm_m2": 27.8, "resistivity_times_mean_free_path_along_worst_axis_1e-16_ohm_m2": 32.6}, "structure": {"cell": {"a": 7.197, "b": 7.495, "c": 12.562, "beta": 123.41}, "sites": [["La", "4e", 0.1447, 0.0123, 0.248], ["La", "4e", 0.2511, 0.7045, 0.0528], ["La", "4e", 0.3359, 0.1993, 0.047], ["Fe", "2a", 0, 0, 0], ["Ag", "4e", 0.2908, 0.0729, 0.7592]], "relaxed_in": "r²SCAN", "starting_structure": "a calculated one from the Alexandria database"}, "ground_state": {"method": "r²SCAN", "program": "dft", "energy_above_hull_meV_per_atom": 97, "magnetic_order": "none"}, "notes_on_the_results": {"notes": ["The plasma frequency is 2.01 eV at 12° from the normal to the bc plane, 1.95 along b and 1.80 at 12° from c, with a root mean square of 1.92. On their own k-mesh, these sums have 1.04 states per eV and atom at the Fermi level.", "The resistivity times λ is 27.8 × 10⁻¹⁶ Ω m² at 12° from the normal to the bc plane, 29.3 along b and 32.6 at 12° from c, with a harmonic mean of 29.8."]}, "run_times": {"this_property": ["r²SCAN single point with band energies, 10 runs (18 atoms, 90 k-points): from 24 s (bands at 45 k-points) to 3.9 min (bands at 1,054 k-points) on 16 vCPUs, summing to 22 min.", "BoltzTraP2, band interpolation and Boltzmann transport, 5 runs (18 atoms): from 2 s (13 bands, 45 irreducible k-points) to 23 s (14 bands, 2,108 irreducible k-points) on 4 vCPUs, summing to 36 s.", "Together these used 6.0 vCPU-hours."]}}